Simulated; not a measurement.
{"step": "AlI3* + ScBr3* → AlBrI3* + ScBr2*", "face": "Al₃Sc(111)", "about": "Part of a network of reactions for the thermal atomic layer deposition of Al3Sc on itself. The slab was cut from the crystal at rev-vdW-DF2's lattice (a = 4.094 Å), and is 7.3 Å thick, with its lowest 50% of atoms held and Al and Sc outermost. In rev-vdW-DF2 it had the lowest surface energy of 9 endings of 5 low-index faces that aren't polar, each in its smallest cell, at chemical potentials midway between those of the film's equilibria with its two neighbouring solids. In rev-vdW-DF2's tests of this slab with Cl, CO and an adatom, a finer k-mesh than the energies' moved an energy of adsorption by up to 0.03 eV (2.3%), a wider cell (where the site was the same) by 0.04 eV (2.8%), and more held layers by 0.11 eV (7.6%), where the percentages are of those energies' mean size.", "method": "Plane-wave PAW DFT in our DFT code. rev-vdW-DF2 made the structures and vibrations, from starts that learned potentials proposed, and r²SCAN+rVV10, optB88-vdW and RPBE are single points on those structures. optB88-vdW is close kin to rev-vdW-DF2, so their agreement shows little, and RPBE has no dispersion, so it binds large fragments too weakly. A star marks what is adsorbed. Each fragment is alone in its cell on a clean face, where a film that grows is crowded and rough. Energies are electronic, with no zero-point energy unless they say so. The slab is Al48Sc16, with its lowest 32 atoms held, in a cell of 1.16 nm² by 22.5 Å, with a dipole correction. Its k-mesh is 2×2 shifted for structures and 3×3 shifted for energies, which are extrapolated from a Gaussian smearing of 0.2 eV. Each energy had a search for lower electronic states. rev-vdW-DF2's also tested for a magnet, and the other methods have spin only where it found one. Reactants and products are each at their lowest found, and apart, from runs that aren't among those timed here. For a metal complex that any cycle doses, a whole silane, H2, O2, O3 and N2O, that is only among the forms in which it lands from the gas.", "search": "The learned potential PET-MAD began 36 scans and 80 guesses with the bonds half made, and refined the lowest.", "known_errors": ["Against 9 binding energies of H, O and small molecules on Ru, Rh and Ir, derived from measurements, the mean absolute error was 0.33 eV (29% of the mean size) in rev-vdW-DF2, 0.49 (43%) in r²SCAN+rVV10, 0.33 (29%) in optB88-vdW and 0.29 (25%) in RPBE. In rev-vdW-DF2, all of them were too strong. RPBE's error is mostly that of NH₃ and two alkanes, which it binds too weakly or not at all. In rev-vdW-DF2, 7 differences between them of over 0.2 eV (0.61 on average) were 25% off, and 100% had the right sign. So rev-vdW-DF2 missed our pass mark (0.2 eV and 25%, with differences under 50% off and 85% right in sign). Trends between faces are barely tested. No measured case had a halogen, a precursor or a large ligand, or was on Mo or a compound.", "In all 26 whole reactions that were checked against tabulated enthalpies (of metal halides, carbonyls and RuO₄), all four methods put the way from the gaseous precursor to the film too far uphill, by a mean 1.6 to 1.9 eV a molecule (47% to 57% of the mean size). Their spread doesn't show this error, and how it's shared among the steps is unknown.", "A random 162 steps were searched again on PET-MAD alone, about three times as hard and from another seed. In rev-vdW-DF2 its top was over 0.1 eV lower (about 14% of a typical barrier) in 24, and that much higher in 11. Only 10 of the lower ones were converged saddles that lead to the products, and those were at most 0.5 eV lower.", "As a test of the program alone, VASP made r²SCAN+rVV10 single points on the same structures for 1099 steps of smaller fragments without spin. Its barriers differed from our DFT code's by a mean 0.004 eV (0.6% of their mean size), and by at most 0.03."], "outcome": "Its barrier is unknown, which doesn't show that the step is slow. The search with the potential found no path from these reactants to these products.", "reaction_energy_eV": {"rev-vdW-DF2": 1.55, "r²SCAN+rVV10": 1.56, "optB88-vdW": 1.51, "RPBE": 1.33, "range": "0.23 eV, 15% of their mean size (0.05 eV without RPBE)", "signs": "agree"}, "run_times": ["a search for a fragment's poses with the learned potential PET-MAD (116 atoms): 979 s on 16 vCPUs (AMD EPYC).", "a search for a step's saddles with the learned potential PET-MAD (120 atoms): 4,215 s on 16 vCPUs (AMD EPYC)."]}